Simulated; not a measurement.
{"formula": "LaAgTeSe", "space_group": "P2_1/c", "property": "band gap under pressure", "method": {"name": "r²SCAN+rVV10, from cells of slightly less and more volume with the shape and atoms relaxed, at 0 K", "program": "dft", "known_error": "In our tests of r²SCAN on nine mostly stiff crystals without moments, the gap's dE/d ln V was on average 1.0 eV from the measured one and its dE/dP 7 meV per GPa, though a soft crystal's error per GPa can be many times that."}, "notes": ["The slopes leave out spin–orbit coupling, which can change them.", "The remaining notes are on the crystal's structure and ground state.", "r²SCAN+rVV10 puts Cu's and Ag's filled d levels too high, so such a compound's gap is typically 0.6 to 1.1 eV too narrow, and can close.", "With spin–orbit coupling a gap in r²SCAN+rVV10 is usually too narrow, so it needn't be nearer the real one than the gap without."], "values": {"gap_slope_with_pressure_meV_per_GPa": -22.2, "gap_slope_with_log_volume_eV": 1.26, "least_direct_gap_slope_with_log_volume_eV": 1.26, "hydrostatic_bulk_modulus_GPa": 56.6}, "structure": {"cell": {"a": 6.791, "b": 7.99, "c": 7.862, "beta": 95.3}, "sites": [["Ag", "4e", 0.0506, 0.1728, 0.0324], ["La", "4e", 0.3396, 0.5331, 0.2164], ["Te", "4e", 0.1354, 0.5909, 0.7872], ["Se", "4e", 0.4269, 0.2273, 0.9965]], "relaxed_in": "r²SCAN+rVV10", "starting_structure": "a guess, made by putting other elements into another crystal's structure, and relaxing or resizing it with learned potentials"}, "ground_state": {"method": "r²SCAN+rVV10", "program": "dft", "energy_above_hull_meV_per_atom": 0, "band_gap_eV": 0.9, "band_gap_with_spin_orbit_eV": 0.74, "magnetic_order": "none"}, "notes_on_the_results": {"notes": ["With 2% less and more volume (steps of 0.02 in ln V), and the shape and atoms relaxed, the pressure changes by +1.20 and −1.07 GPa, which is a bulk modulus of 56.6 GPa. Each 1% of volume changes a by 0.48%, b by 0.24% and c by 0.29%, and the angles too.", "The r²SCAN+rVV10 gap changes by −24 meV when squeezed and by +26 meV when stretched, so dE/d ln V is 1.26 eV and dE/dP is −22.2 meV per GPa.", "The gap stays direct, so the least direct gap has nearly the same slope."]}, "run_times": {"this_property": ["r²SCAN+rVV10 relaxation in a fixed cell, 9 runs (16 atoms, 90 k-points): from 15 s (3 steps) to 69 s (5 steps) on 16 vCPUs, summing to 6.0 min.", "r²SCAN+rVV10 single point with band energies, 3 runs (16 atoms, 60 k-points, bands at 36 k-points): 25 to 37 s each on 16 vCPUs (Intel Xeon), summing to 91 s.", "Together these used 2.0 vCPU-hours."]}}